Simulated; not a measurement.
{"formula": "TiBr2", "space_group": "P-3m1", "property": "magnetocrystalline anisotropy and orbital moments", "method": {"name": "r²SCAN with spin–orbit coupling, in the projected form, by second variation", "program": "dft", "known_error": "Our tests hardly cover such a crystal, and so don't give its error. r²SCAN has no unique form for spins that can tilt. On 60 random magnets with small cells, in the DFT code but with older PAW data and coarser k-meshes, the spin–orbit part in its multicollinear form, which we trust less, differed from the projected form's by a median of 21%, and had the other sign for 6. In the projected form, second variation came within 10% of self-consistent runs for 56 of the 58 of those that had both."}, "notes": ["Spin–orbit coupling is added to the collinear state by second variation. In r²SCAN the spin moments within atomic spheres are Ti ±1.56 μB. This calculation leaves out the U, so its moments and gap differ from the ground state's. Without spin–orbit coupling, and on a rough k-mesh, the gap is about 1.0 eV.", "The anisotropy is for 0 K, and includes the dipolar energy. We haven't tested the orbital moments against measurements.", "The remaining notes are on the crystal's structure and ground state.", "In our tests on five chlorides and bromides, the gap in r²SCAN with a U was up to 1.5 eV too narrow.", "r²SCAN+U+rVV10 can choose the wrong magnetic order, or give one to a crystal that really has none."], "caution": "Some of these results are doubtful; see the notes after them.", "values": {"anisotropy_constant_MJ_per_m3": 0.069, "anisotropy_energy_meV_per_magnetic_atom": 0.035, "easy_axis": "a", "hard_axis": "[0.41 0.83 1]", "direction_is_clear_of_the_known_error": false, "orbital_moments_μB": {"spins along a": {"Ti": -0.022}, "spins along [0.50 1 −0.24]": {"Ti": -0.022}}}, "structure": {"cell": {"a": 3.894, "c": 6.214}, "sites": [["Ti", "1a", 0, 0, 0], ["Br", "2d", "1/3", "2/3", 0.2443]], "relaxed_in": "r²SCAN+U+rVV10 (U = 1.4 eV on Ti)", "starting_structure": "a calculated one from the Materials Project"}, "ground_state": {"method": "r²SCAN+U+rVV10", "program": "dft", "energy_above_hull_meV_per_atom": 0, "magnetic_order": "antiferromagnetic"}, "notes_on_the_results": {"notes": ["In the calculated order, spins are opposed in 2/3 of the Ti–Ti pairs at 3.89 Å. The real crystal's pattern can be another.", "These values may be far off, even in sign, since it is an insulator whose Ti has 2 of one spin's d orbitals, and none of the other's, over 80% full.", "The easiest direction comes out as a. Spins along [0.50 1 −0.24] cost 0.0350 meV per magnetic atom more, and along [0.41 0.83 1], the hardest, 0.1240. The barrier between the first two is K = 0.069 MJ/m³. K is less than semilocal functionals usually miss by in an insulator, so which direction is easier isn't settled. The order has less symmetry than the crystal, and this is for the domain whose spins are reversed by the shortest step along [110] and kept by that along a.", "In meV per magnetic atom, the energy along [0.50 1 −0.24] less that along a is made of +0.0217 from spin–orbit coupling in second variation and +0.0132 from the dipolar fields between the atoms (without a sample's shape). Half the change in each element's spin–orbit energy is Ti +0.0002, Br +0.0211. That splits what two elements cause together equally between them, and would add up to the first part if second order were exact.", "Orbital moments are means over a site's atoms, projected on orthogonalised (Löwdin) atomic orbitals, in second variation, and positive where parallel to the atom's spin.", "The dipolar part is summed over the spin density of the run without spin–orbit coupling. It leaves out each atom's field on itself, taking an atom to be all the points that lie nearest to it. With touching spheres as the atoms, it would be +0.0130 meV per magnetic atom, in place of +0.0132.", "In its projected form, r²SCAN sees the spin density only along the direction that is being tested, so a tilt of the spins away from that direction has no exchange field.", "The finest k-mesh has 864 points, with a smearing of 0.05 eV. The directions are compared by their free energies at that smearing. The PAW data and the cutoff, of 396 eV, are the defaults of the DFT code.", "The remaining notes are on the crystal's structure and ground state.", "In its magnetic order, a distortion strains the crystal by up to 0.4%, which is averaged out in the structure that is given."]}, "run_times": {"this_property": ["r²SCAN single point, 2 runs (6 atoms, spin-polarised): 12 s (108 k-points) and 16 s (72 k-points) on 4 vCPUs (Intel Xeon).", "NumPy and SciPy, dipolar sum over the spin density: 4 s on 4 vCPUs (Intel Xeon).", "r²SCAN single point with force-theorem magnetic anisotropy, continued from the converged state (6 atoms, 108 k-points, 864-point k-mesh for the non-self-consistent bands, spin-polarised): 2.2 min on 4 vCPUs (Intel Xeon).", "Together these used 11 vCPU-minutes."]}}